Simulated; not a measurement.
{"formula": "Sr2SnBi4", "space_group": "I4/mmm", "property": "plasma frequency and Fermi velocity", "method": {"name": "r²SCAN+rVV10", "program": "The DFT code and BoltzTraP2 26.3.1", "known_error": "In our tests on 28 metals, its plasma frequencies missed the measured ones by 13% in the median and were mostly too high, most of all in the magnets Fe and FeSn, at 1.7 and 2.6 times the measured."}, "notes": ["BoltzTraP2 interpolated the bands from 8000 irreducible k-points. The sums over the Fermi surface are at 300 K, without spin–orbit coupling. The plasma frequency is Drude's, unscreened. All electrons are taken to have one mean free path λ, which isn't calculated. Correlations that make electrons heavier are left out."], "values": {"plasma_frequency_eV": 5.99, "rms_fermi_velocity_1e5_m_per_s": 10.2, "resistivity_times_mean_free_path_1e-16_ohm_m2": 14.7, "lowest_plasma_frequency_eV": 4.09, "highest_plasma_frequency_eV": 6.75, "resistivity_times_mean_free_path_along_best_axis_1e-16_ohm_m2": 12.0, "resistivity_times_mean_free_path_along_worst_axis_1e-16_ohm_m2": 26.3}, "structure": {"cell": {"a": 6.797, "c": 10.264}, "sites": [["Sr", "4c", 0, 0.5, 0], ["Sn", "2a", 0, 0, 0], ["Bi", "8f", 0.25, 0.25, 0.25]], "relaxed_in": "r²SCAN+rVV10", "starting_structure": "a calculated one from the Alexandria database"}, "ground_state": {"method": "r²SCAN+rVV10", "program": "dft", "energy_above_hull_meV_per_atom": 91, "magnetic_order": "none"}, "notes_on_the_results": {"notes": ["The plasma frequency is 6.75 eV in the ab plane and 4.09 along c, with a root mean square of 5.99. On their own k-mesh, these sums have 0.45 states per eV and atom at the Fermi level.", "The resistivity times λ is 12.0 × 10⁻¹⁶ Ω m² in the ab plane and 26.3 along c, with a harmonic mean of 14.7.", "The remaining notes are on the crystal's structure and ground state.", "The crystal's relaxation began in space group Fmmm with 7 atoms in the primitive cell, and ended within 0.03 Å of the higher symmetry of space group I4/mmm."]}, "run_times": {"this_property": ["r²SCAN+rVV10 single point with band energies, 15 runs (7 atoms, 6×6×6 k-mesh): from 8 s (bands at 171 k-points) to 43 s (bands at 2,000 k-points) on 16 vCPUs (AMD EPYC), summing to 5.5 min.", "BoltzTraP2, band interpolation and Boltzmann transport, 5 runs (7 atoms, 6 bands): from 12 s (64 irreducible k-points) to 56 s (2,744 irreducible k-points) on 4 vCPUs (Intel Xeon), summing to 1.9 min.", "BoltzTraP2, band interpolation and Boltzmann transport (7 atoms, 6 bands, 8,000 irreducible k-points): 3.2 min on 32 vCPUs (AMD EPYC).", "Together these used 3.3 vCPU-hours."]}}